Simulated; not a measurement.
{"formula": "EuCuAs", "space_group": "P6_3/mmc", "property": "Raman spectrum", "method": {"name": "harmonic modes at Γ, from force constants by displacements in r²SCAN", "program": "The DFT code, with our own scripts for the modes and their symmetries", "known_error": "In our tests on 8 metals, half of 23 measured Raman lines were met within 2.1%, but three were 13 to 15% off."}, "notes": ["Only a few kinds of bond are examined in naming a mode's motion, so it may also stretch others.", "The lines' areas aren't calculated.", "Scattering by magnons is left out.", "The k-points can move a metal's low modes far: in our tests a denser mesh raised one by half in one metal, and made a large imaginary one real in another.", "The remaining notes are on the crystal's structure and ground state.", "r²SCAN puts Eu's filled 4f levels too high, which narrows the gap of a compound of divalent Eu or closes it, and its volume can be 5% too small.", "r²SCAN can choose the wrong magnetic order in a metal."], "caution": "Some of these results are doubtful; see the notes after them.", "structure": {"cell": {"a": 4.184, "c": 8.326}, "sites": [["Eu", "2a", 0, 0, 0], ["Cu", "2c", "1/3", "2/3", 0.25], ["As", "2d", "1/3", "2/3", 0.75]], "relaxed_in": "r²SCAN", "starting_structure": "a calculated one from the Materials Project"}, "values": {"lines_allowed_by_symmetry": 2, "strongest_line_cm-1": null, "strongest_line_percent_of_area": null, "strongest_line_efficiency_1e-9_per_cm_per_sr": null, "total_efficiency_1e-9_per_cm_per_sr": null, "lines": [{"frequency_cm-1": 86, "symmetry": "E2g", "kinetic_energy_and_motion": "Cu 51%, As 49%"}, {"frequency_cm-1": 220, "symmetry": "E2g", "kinetic_energy_and_motion": "As 51%, Cu 49%; stretches Cu–As"}], "optical_modes_by_where_symmetry_allows_them": {"Raman": "2E2g", "infrared": "2A2u + 2E1u", "neither Raman nor infrared": "2B1g + B2u + E2u"}}, "ground_state": {"method": "r²SCAN", "program": "dft", "energy_above_hull_meV_per_atom": 0, "magnetic_order": "ferromagnetic"}, "notes_on_the_results": {"notes": ["In r²SCAN the crystal has no gap, so any laser would be in resonance.", "A separate calculation of its harmonic spectrum, by frozen waves, found no imaginary mode at its own wavevectors."]}, "run_times": {"this_property": ["r²SCAN finite-difference Γ-point phonons with their ground state (6 atoms, 864 k-points, spin-polarised): 3.5 min on 16 vCPUs (Intel Xeon)."]}}